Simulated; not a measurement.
{"material": "amorphous ZrSiO₄", "defect": "Ta in place of Zr", "method": "These results are calculated by density functional theory, in the hybrid HSE06 unless a key names another functional. The film is modelled by 6 periodic cells, with no surface, which were chosen from 8 for a low energy, a wide gap and few dangling bonds. First the learned potential PET-MAD-S 1.6 quenched them from the melt at about 70 K/ps, with springs to keep hot anions from pairing. r²SCAN then aged each by keeping whichever of over 100 local disturbances lowered it, and r²SCAN+rVV10 relaxed it to zero stress. Plain r²SCAN then relaxed its atoms once more. Each site is a random Zr atom of a cell. The film only relaxes about the defect, and isn't melted or annealed with it, so an impurity that was there during growth may be bonded otherwise. Our plane-wave PAW DFT code relaxed each charge at fixed volume and spin, first in r²SCAN (500 eV) from distorted starts and from the neighbouring charges' structures, and then in HSE06 (450 eV) from the best of those, at Γ. Spin–orbit coupling and zero-point motion are left out. Charged cells have Kumagai and Oba's correction, and vertical levels that of Gake et al., both in our own code, with the film's dielectric constants from perturbation theory in r²SCAN, at Γ in one to three of its cells. A carrier that is trapped away from the defect gets a point charge of its own, even in a neutral cell. With a distant carrier the correction is rough, and can be off by more than the error stated below.", "known_error": "In our tests, mostly on vacancies, H and main-group guests in oxides and nitrides, a site's thermodynamic level in HSE06 moved by 0.05 eV in VASP at the same structures (root mean square), by 0.2 in a cell four times as large, and by 0.2 with 60% more starts, which moved a mean of six sites by 0.1. Most hardly moved, and a few by 1 eV or more. Those starts moved HSE06's vertical levels by 0.4 eV, and formation energies in both HSE06 and r²SCAN by 0.2, apart from two sites in Si₃N₄. Where we compared them, HSE06's gaps of such cells lay from about 1.5 eV under measured ones (SiO₂ and AlN) to about 1 over (Nb₂O₅), so whether a level near an edge is in a real film's gap isn't settled.", "check_against_measurements": "In HSE06, eleven vertical levels in amorphous oxides were 0.9 eV from measured absorption, photoemission and detrapping energies (root mean square), which misses our bar of 0.6, though an absorption also has the attraction that these leave out. The error in a change was 1.2 eV, against 2.1 for predicting none. HSE06's thermodynamic levels in two silicate glasses failed against redox potentials in melts: under 80% of pairs were in order, and changes were worse than predicting none. A melt compensates each charge and these cells don't, and the errors follow the defect's charge, by about 1 eV for each unit.", "definitions": "A level is the Fermi level at which two relaxed charges are equal in energy, whatever barrier lies between them. A vertical level keeps the atoms of its first charge, and has no attraction between electron and hole. Each method's edges are its own highest filled and lowest empty levels of the same cell with nothing added. They can be tail states, and they and the film's own traps can lie on the miscoordinated atoms that a fast quench leaves. U is the level at which a charge gains an electron less that at which it loses one. It is given only at sites where every carrier is on or beside the defect, and the spin on the Ta changes in both steps with no bond between anions made or broken, so its mean needn't be the difference of the mean levels. A carrier counts as spread if under about half of it lies in a sphere of 15 atoms' volume. So small a cell can't hold a shallow, hydrogen-like state. A state with no unpaired electron is spin-restricted. Each method has its own state of each charge, which is the lowest that it found, except that one with a spread carrier has to be 0.7 eV lower to count, and one with a carrier trapped elsewhere 0.5 eV. Charges that weren't tried can be lower, as the film itself can trap further carriers. A bond is any contact within 0.45 Å of the covalent radii's sum that no third atom bridges at over 80°. But two cations, or two anions, that have two N or O neighbours in common count as bonded only if they share a filled orbital near the gap. Formation energies have the Fermi level at the method's own valence edge, and exchange atoms with bcc Ta and ω-Zr. They leave out what the glass itself gained, where undoing the defect shows a gain. If the Ta held all the change, its formal valence would be the charge plus 4. An atom's spin or share is that in its Voronoi cell. Where a state lists contacts between the film's cations, two that have an N or O neighbour in common appear only if they share a filled orbital near the gap. A real bond can be missing from that list.", "charges_tried": ["+1", "0", "−1"], "site": "4 of 6", "place_angstrom": [3.88, 7.88, 0.24], "bonds_of_the_Zr_that_was_there_in_r2scan": "O at 1.96, O at 1.97, O at 2.04, O at 2.17, O at 2.37, O at 2.37 Å", "the_host_cells_atoms_by_number_of_bonds_in_r2scan": {"O": {"2": 33, "3": 35, "4": 4}, "Si": {"4": 17, "5": 1}, "Zr": {"6": 12, "7": 6}}, "structure_before_relaxing_made_from_the_r2scan_host": {"lattice_angstrom": [[10.846, 0.21, 0.172], [0.213, 11.21, -0.001], [0.174, 0.002, 11.579]], "positions_angstrom": {"O1": [8.57, 2.97, 5.72], "O2": [5.64, 5.41, 5.76], "O3": [2.3, 5.78, 4.35], "O4": [2.47, 7.05, 11.01], "O5": [10.62, 5.9, 10.34], "O6": [0.46, 8.0, 5.78], "O7": [3.17, 10.49, 6.96], "O8": [10.67, 8.79, 9.89], "O9": [7.76, 0.84, 7.7], "O10": [6.37, 3.26, 7.26], "O11": [8.54, 9.72, 11.1], "O12": [6.51, 10.5, 3.13], "O13": [4.88, 1.15, 6.89], "O14": [5.99, 8.44, 1.15], "O15": [8.59, 6.03, 6.88], "O16": [7.96, 0.76, 4.34], "O17": [9.35, 3.87, 8.25], "O18": [7.89, 5.31, 4.38], "O19": [8.63, 9.18, 2.43], "O20": [5.11, 4.96, 3.17], "O21": [10.16, 7.31, 1.25], "O22": [7.58, 3.14, 3.2], "O23": [6.12, 10.3, 8.49], "O24": [3.49, 7.21, 6.15], "O25": [8.72, 9.7, 8.37], "O26": [3.63, 1.15, 0.22], "O27": [5.93, 10.76, 11.04], "O28": [5.2, 2.65, 4.39], "O29": [7.35, 4.81, 9.73], "O30": [5.32, 3.8, 11.09], "O31": [1.43, 4.14, 6.66], "O32": [4.11, 11.25, 4.72], "O33": [5.93, 7.72, 7.25], "O34": [2.47, 8.64, 8.59], "O35": [10.5, 1.64, 6.96], "O36": [5.76, 6.27, 11.53], "O37": [3.07, 11.15, 2.49], "O38": [9.95, 3.52, 11.6], "O39": [9.89, 1.64, 9.59], "O40": [2.86, 3.35, 3.25], "O41": [3.73, 10.82, 9.44], "O42": [1.37, 2.34, 8.55], "O43": [0.93, -0.23, 8.57], "O44": [7.2, 9.99, 6.17], "O45": [10.65, 5.83, 5.38], "O46": [9.45, 0.94, 0.59], "O47": [3.59, 8.78, 3.79], "O48": [9.92, 4.56, 2.79], "O49": [2.41, 6.13, 8.23], "O50": [8.32, 7.53, 9.67], "O51": [2.47, 1.77, 6.2], "O52": [6.78, 0.91, 1.2], "O53": [3.73, 3.32, 7.87], "O54": [5.7, 1.97, 9.26], "O55": [10.0, 10.4, 5.1], "O56": [10.48, 0.89, 3.0], "O57": [1.19, 0.58, 0.6], "O58": [5.08, 2.56, 1.94], "O59": [4.05, 6.93, 2.04], "O60": [4.88, 8.51, 9.91], "O61": [4.96, 5.71, 9.15], "O62": [3.18, 9.71, 0.42], "O63": [10.66, 6.79, 7.75], "O64": [10.86, 9.95, 1.33], "O65": [8.8, 7.97, 5.36], "O66": [7.84, 5.43, 1.69], "O67": [6.12, 7.45, 3.95], "O68": [1.23, 4.86, 1.47], "O69": [7.8, 2.2, 10.7], "O70": [1.63, 10.22, 4.55], "O71": [11.0, 8.53, 3.45], "O72": [11.0, 3.1, 4.73], "Si73": [10.66, 0.35, 1.49], "Si74": [2.9, 11.24, 0.87], "Si75": [9.88, 7.08, 6.23], "Si76": [3.12, 10.29, 3.84], "Si77": [0.23, 1.2, 8.3], "Si78": [0.4, 9.18, 4.62], "Si79": [2.58, 10.24, 8.44], "Si80": [9.07, 8.97, 9.78], "Si81": [10.16, 8.69, 2.05], "Si82": [5.18, 10.12, 9.76], "Si83": [7.49, 10.5, 7.68], "Si84": [3.55, 0.56, 6.19], "Si85": [9.39, 2.11, 11.12], "Si86": [8.33, 4.58, 2.99], "Si87": [2.26, 2.92, 7.33], "Si88": [5.08, 2.43, 7.86], "Si89": [4.44, 3.47, 3.1], "Si90": [5.85, 5.13, 10.37], "Zr91": [9.0, 5.82, 9.06], "Zr92": [6.68, 3.81, 5.23], "Zr93": [5.59, 1.87, 11.45], "Zr94": [1.73, 6.25, 6.35], "Zr95": [6.93, 6.95, 5.8], "Zr96": [4.05, 6.89, 4.14], "Zr97": [7.11, 10.05, 0.98], "Zr98": [1.15, 4.36, 3.39], "Zr99": [10.35, 5.33, 0.81], "Zr100": [8.01, 9.9, 4.4], "Zr101": [7.82, 2.53, 8.68], "Zr102": [4.26, 7.27, 8.21], "Zr103": [1.16, 7.15, 9.56], "Zr104": [9.87, 1.35, 4.86], "Zr105": [10.11, 4.05, 6.37], "Zr106": [6.4, 1.32, 3.09], "Zr107": [6.13, 6.57, 1.91], "Ta108": [3.88, 7.88, 0.24]}}, "gap_in_hse06_ev": 5.34, "gap_in_r2scan_ev": 4.04, "levels": [{"charges": "+1/0", "above_valence_edge_in_hse06_ev": 4.41, "below_conduction_edge_in_hse06_ev": 0.93, "above_valence_edge_in_r2scan_ev": 3.45, "notes_on_hse06": ["Here a carrier lies mainly on the film's atoms beyond the defect's first neighbours at charge 0, in a trap that the film has anyway or that the defect made."]}, {"charges": "0/−1", "above_valence_edge_in_hse06_ev": 4.86, "below_conduction_edge_in_hse06_ev": 0.47, "above_valence_edge_in_r2scan_ev": 3.95, "notes_on_hse06": ["Here a carrier lies mainly on the film's atoms beyond the defect's first neighbours at charge 0 and −1, in a trap that the film has anyway or that the defect made."]}], "states_in_hse06": [{"charge": "+1", "unpaired_electrons": 0, "lowest_of_the_charges_tried_at_fermi_levels": "below 4.41 eV", "formation_energy_in_r2scan_ev": -0.82, "correction_included_in_hse06_ev": 0.15, "bonds_of_the_added_Ta": "O at 1.84, O at 1.88, O at 1.90, O at 2.08, O at 2.17, O at 2.27 Å", "unpaired_electrons_tried_in_either_method": [0], "starts": {"HSE06": 1, "r²SCAN": 8}, "largest_force_ev_per_angstrom": 0.017, "relaxed_positions_of_atoms_that_moved_over_0.15_angstrom": {"O3": [2.12, 5.76, 4.28], "O15": [8.4, 6.36, 7.08], "O20": [4.91, 5.05, 3.05], "O24": [3.39, 7.07, 6.08], "O33": [5.74, 7.79, 7.1], "O36": [5.54, 6.28, 11.52], "O45": [10.49, 5.79, 5.61], "O50": [8.33, 7.54, 9.87], "O57": [1.22, 0.46, 0.51], "O59": [3.88, 7.08, 1.91], "O63": [10.61, 6.89, 7.84], "O66": [7.74, 5.53, 1.79], "O67": [5.96, 7.37, 3.88], "Si75": [9.75, 7.14, 6.34], "Zr96": [3.87, 6.87, 4.08], "Zr105": [10.2, 3.9, 6.4]}}, {"charge": "0", "unpaired_electrons": 1, "carriers": "some trapped elsewhere in the film", "lowest_of_the_charges_tried_at_fermi_levels": "above 4.41 eV and below 4.86 eV", "formation_energy_in_r2scan_ev": 2.63, "bonds_of_the_added_Ta": "O at 1.86, O at 1.88, O at 1.90, O at 2.10, O at 2.13, O at 2.22 Å", "atoms_with_most_spin": [{"atom": "Zr96", "spin": 0.34, "from_the_added_atom_angstrom": 4.0, "bonds": "O at 1.96, O at 2.13, O at 2.16, O at 2.20, O at 2.28, O at 2.30, O at 2.80 Å"}, {"atom": "Zr107", "spin": 0.31, "from_the_added_atom_angstrom": 3.0, "bonds": "O at 2.07, O at 2.07, O at 2.14, O at 2.19, O at 2.21, O at 2.23 Å"}], "unpaired_electrons_tried_in_either_method": [1], "starts": {"HSE06": 3, "r²SCAN": 10}, "largest_force_ev_per_angstrom": 0.021, "relaxed_positions_of_atoms_that_moved_over_0.15_angstrom": {"O4": [2.61, 7.11, 10.94], "O14": [5.86, 8.49, 1.09], "O15": [8.51, 6.17, 7.01], "O20": [4.95, 4.99, 3.06], "O36": [5.6, 6.33, 11.49], "O45": [10.57, 5.81, 5.51], "O59": [3.85, 7.03, 1.89], "O66": [7.73, 5.51, 1.8], "Zr107": [6.01, 6.64, 2.0]}}, {"charge": "−1", "unpaired_electrons": 2, "carriers": "some trapped elsewhere in the film", "lowest_of_the_charges_tried_at_fermi_levels": "above 4.86 eV", "formation_energy_in_r2scan_ev": 6.57, "correction_included_in_hse06_ev": 0.2, "bonds_of_the_added_Ta": "O at 1.85, O at 1.87, O at 1.91, O at 2.12, O at 2.13, O at 2.19 Å", "shortest_new_or_shortened_unbridged_contacts_between_the_films_cations": ["Zr96–Zr107 at 2.84 Å"], "atoms_with_most_spin": [{"atom": "Zr107", "spin": 0.38, "from_the_added_atom_angstrom": 3.0, "bonds": "O at 2.06, O at 2.10, O at 2.12, O at 2.20, O at 2.21, O at 2.25, Zr at 2.84 Å"}, {"atom": "Zr92", "spin": 0.35, "from_the_added_atom_angstrom": 7.1, "bonds": "O at 2.04, O at 2.10, O at 2.10, O at 2.12, O at 2.17, O at 2.31 Å"}, {"atom": "Zr96", "spin": 0.33, "from_the_added_atom_angstrom": 4.1, "bonds": "O at 2.01, O at 2.12, O at 2.18, O at 2.20, O at 2.27, O at 2.31, O at 2.41, Zr at 2.84 Å"}, {"atom": "Zr95", "spin": 0.29, "from_the_added_atom_angstrom": 6.4, "bonds": "O at 1.94, O at 2.07, O at 2.08, O at 2.19, O at 2.23, O at 2.33 Å"}], "other_minima": [{"uncorrected_energy_over_this_in_hse06_ev": 0.13, "unpaired_electrons": 0}, {"uncorrected_energy_over_this_in_hse06_ev": 0.41, "unpaired_electrons": 2}, {"uncorrected_energy_over_this_in_hse06_ev": 0.75, "unpaired_electrons": 0, "carriers": "on or beside the defect"}], "unpaired_electrons_tried_in_either_method": [0, 2], "starts": {"HSE06": 5, "r²SCAN": 16}, "largest_force_ev_per_angstrom": 0.023, "relaxed_positions_of_atoms_that_moved_over_0.15_angstrom": {"O1": [8.5, 2.82, 5.88], "O2": [5.49, 5.4, 5.27], "O4": [2.63, 7.08, 10.94], "O7": [2.96, 10.64, 6.96], "O9": [7.65, 0.88, 7.82], "O10": [6.23, 3.32, 7.31], "O14": [5.85, 8.5, 1.07], "O15": [8.74, 6.13, 6.98], "O18": [8.21, 5.11, 4.58], "O20": [4.85, 4.96, 2.81], "O31": [1.25, 4.18, 6.68], "O33": [5.99, 7.45, 7.25], "O35": [10.48, 1.23, 6.91], "O36": [5.61, 6.34, 11.51], "O37": [3.36, 10.94, 2.45], "O40": [2.78, 3.24, 3.15], "O42": [1.28, 2.24, 8.42], "O43": [0.91, -0.29, 8.78], "O45": [10.67, 5.98, 5.39], "O46": [9.58, 1.04, 0.55], "O47": [3.8, 8.69, 3.97], "O51": [2.42, 1.89, 6.06], "O53": [3.58, 3.34, 7.87], "O55": [10.0, 10.36, 4.93], "O57": [1.29, 0.48, 0.74], "O59": [3.85, 7.11, 1.93], "O63": [10.77, 6.96, 7.79], "O66": [7.74, 5.48, 1.9], "O67": [6.41, 7.5, 3.94], "O70": [1.69, 10.12, 4.35], "O72": [10.83, 3.2, 4.77], "Si74": [3.0, 11.13, 0.88], "Si75": [9.96, 7.23, 6.29], "Si76": [3.26, 10.16, 3.85], "Si77": [0.17, 1.06, 8.26], "Si87": [2.13, 2.95, 7.26], "Zr95": [7.0, 6.72, 5.77], "Zr96": [4.14, 6.72, 4.14], "Zr105": [9.86, 4.25, 6.24], "Zr107": [6.05, 6.64, 2.03]}}]}